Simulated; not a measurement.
{"formula": "GeSe", "space_group": "Pnma", "property": "point defect", "of": {"defect": "interstitial Ge"}, "method": {"name": "r²SCAN+rVV10 supercell at one k-point, searched from several starting structures in PBEsol, corrected for its size, and set against HSE06's band edges", "program": "VASP 6.6.1, with our DFT code for the band edges and the permittivity, and pydefect 0.10.1 for the correction", "known_error": "This sort of defect wasn't checked systematically, but donors' levels deeper than 0.1 eV were 0.4 eV from measured ones on average, and anion vacancies' 0.6 eV; formation energies were 0.5 eV off for Schottky and Frenkel pairs, nearly all in halides, and a like calculation of neutral oxygen vacancies was 0.8 eV off."}, "notes": ["Charges from +4 to −2 were calculated, in a supercell of 48 atoms whose images lie 9.9 Å apart. There, at one mean-value k-point, away from Γ, VASP relaxed 35 defect structures with PBEsol, and then, with r²SCAN+rVV10, the best at each charge that the defect held. A relaxation stops, often at its first step in the second functional, once it is predicted to gain under 4 meV more in the first or 8 meV in the second, and that gain is counted. One that runs out of steps may have up to 50 meV left. The size correction (after Kumagai and Oba) uses a static permittivity of 17 to 22 by axis.", "Each charge's spin was chosen in PBEsol, at a k-point that splits degenerate levels, so a higher one may be the true one. Only the nearest neighbours are listed, so longer bonds may be left out.", "The remaining notes are on the crystal's structure and ground state.", "A real form can lie above another if it is made at high pressure or temperature. DFT can also misrank two forms, as r²SCAN puts rutile above anatase, and hcp Co above bcc."], "caution": "Some of these results are doubtful; see the notes after them.", "structure": {"cell": {"a": 10.957, "b": 3.798, "c": 4.547}, "sites": [["Ge", "4c", 0.1242, 0.25, 0.1164], ["Se", "4c", 0.3518, 0.25, 0.9896]], "relaxed_in": "r²SCAN+rVV10", "starting_structure": "a measured one from the Crystallography Open Database"}, "values": {"stable_charges": null, "transition_levels": null, "formation_energy_with_fermi_level_at_valence_band_top_eV": null, "formation_energy_with_fermi_level_in_mid_gap_eV": null}, "ground_state": {"method": "r²SCAN+rVV10", "program": "our DFT code", "energy_above_hull_meV_per_atom": 29, "magnetic_order": "none"}, "notes_on_the_results": {"notes": ["The band edges are HSE06's, by our DFT code, 1.4 eV apart. Aligned by the mean electrostatic potential, HSE06's valence-band top lies 0.13 eV below r²SCAN+rVV10's, and its conduction-band bottom 0.20 eV above r²SCAN+rVV10's, whose gap is 1.02 eV with the supercell's settings. Unless it is said below, a deep level stays put while those edges move, so its depth changes by that edge's shift.", "The defect's levels aren't settled, since at a charge of +4, +3 and 0 the whole cell rearranged. Started from the same rearrangement, the perfect supercell gains nothing that matters in PBEsol, so the rearrangement is the defect's own, and reaches too far for this cell.", "The study goes on without counting those runs of the defect, so none of the numbers below is settled. That leaves no calculated state at a charge of +3, though one there may be stable. It may lie far lower, so any formation energy below may be far too high, and any charge beyond those that were calculated is a guess. As the Fermi level rises through the gap, the defect's charge goes from +2 to 0, then −2. (+2/0) lies 0.62 eV above the valence-band top and 0.74 eV below the conduction-band bottom. It takes more than one electron at once (negative U), and there the charge +1 lies 0.23 eV higher. (0/−2) lies 0.70 eV above the valence-band top and 0.66 eV below the conduction-band bottom. It takes more than one electron at once (negative U), and there the charge −1 lies 0.13 eV higher.", "At a charge of +2, it has 3 Ge at 2.48 to 2.72 Å and 3 Se at 2.66 to 2.90 Å. At a charge of 0, it has 3 Ge at 2.47 to 2.85 Å and 2 Se at 2.58 to 2.69 Å, and one Ge atom has moved 1.3 Å away from it. At a charge of −2, it has 1 Se at 2.33 Å and 3 Ge at 2.47 to 2.52 Å, and one Se atom has moved 1.4 Å away from it.", "Formation energy, not settled: 2.21 eV with the Fermi level in mid-gap (0.97 eV at the valence-band top and 0.89 eV at the conduction-band bottom), under the conditions of growth that favour the defect most, with a chemical potential, counted from the element at 0 K, of 0.00 eV for Ge, in equilibrium with elemental Ge. These energies put the crystal 13 meV per atom above its competing phases of other formulas, which is within the functional's error, so it is taken as level with them, which narrows the chemical potentials' range or fixes them.", "At a charge of −1 the defect can capture an electron from the conduction-band bottom, which frees 0.79 eV. Its luminescence isn't settled, since its levels aren't, so these numbers are only for information. The atoms then move, by 2.6 amu^½ Å in mass-weighted distance, and give 0.13 eV to phonons, so the emission peaks at 0.66 eV. Of that relaxation, 0.06 eV is the correction for the cell's size, mostly for the ions' polarisation beyond it. The motion and its forces are only those within the cell. They relax too little within the cell for the phonons' energy to be told from noise, but by a classical estimate the band is 0.20 eV wide at half its height at 300 K. As it came, that energy is 21 meV, for a Huang–Rhys factor of 6.4, which is only for information. The two states' parabolas cross 0.82 eV up, which is the classical barrier to capture without light. Any error in HSE06's gap passes into these energies. This capture is at the level (−1/−2), 0.57 eV above the valence-band top and 0.79 eV below the conduction-band bottom. That isn't among the levels above, since the state at a charge of −1 misses being stable by 0.13 eV where it comes nearest. In that state, with one unpaired electron and 48% of the atoms' spin on three Ge and two Se, it has 1 Se at 2.31 Å and 3 Ge at 2.49 to 2.54 Å, and one Se atom has moved 1.4 Å away from it.", "At a charge of +4, +3, +2, 0 and −2 at least one starting structure didn't settle, or rearranged the whole cell, and is left out.", "These further numbers aren't settled. States at a charge of +4, +3 and 0 aren't counted, since the whole cell rearranged. If they are counted, then by r²SCAN+rVV10's own states, at +4, +3, +2, +1, 0, −1 and −2, (+2/0) lies 0.50 eV above the valence-band top, (0/−2) lies 0.54 eV below the conduction-band bottom, the uncounted state at a charge of +4 misses being stable by 0.43 eV and the uncounted state at a charge of +3 misses being stable by 0.53 eV. The formation energy in mid-gap is then 1.97 eV, under the conditions of growth that favour the defect most.", "The remaining notes are on the crystal's structure and ground state.", "The crystal lies 29 meV per atom above another structure of this formula, one from Alexandria in space group R-3m.", "At its size, the gap in r²SCAN+rVV10 is typically 20 to 40% too narrow, by our tests, and can be under half the real one."]}, "run_times": {"this_property": ["Our DFT code, r²SCAN single point, 2 runs (8 atoms): 8 s (60 k-points) and 13 s (210 k-points) on 4 vCPUs (AMD EPYC).", "Our DFT code, r²SCAN single point with band energies, 3 runs (8 atoms): from 5 s (120 k-points, bands at 4 k-points) to 14 s (60 k-points, bands at 84 k-points) on 4 vCPUs (AMD EPYC), summing to 28 s.", "Our DFT code, HSE06 single point with band energies (8 atoms, 108 k-points, bands at 6 k-points): 1.9 min on 16 vCPUs (AMD EPYC).", "Our DFT code, r²SCAN DFPT Γ-point phonons, permittivity and Born charges with their ground state (8 atoms, 120 k-points, 576-point k-mesh for the density and further k-points of its own for the field's response): 93 s on 16 vCPUs (AMD EPYC).", "pydefect, finite-size charge corrections, 36 runs: 2 to 3 s each on 4 vCPUs (AMD EPYC), summing to 96 s.", "Its runs, timed or not, include those on the perfect crystal, and any on an element, but not those behind its hull of competing phases."]}}